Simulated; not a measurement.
{"material": "rock-salt MgO with 8 Zn for Mg in 16 formula units, with its cations in a quasi-random order, stress-free", "wanted": "its energy against competing phases", "series": ["rock-salt MgO with 8 M for Mg in 16 formula units, with its cations in a quasi-random order, stress-free: M changes", "rock-salt MgO with n times 1 Zn for Mg, with its cations in a quasi-random order, stress-free: the share changes", "rock-salt MO with 8 Zn for M in 16 formula units, with its cations in a quasi-random order, stress-free: M changes"], "method": "Plane-wave PAW DFT in VASP 6.6.1 (a patched build, r10), at 0 K and without spin, in a neutral periodic cell, Mg₈Zn₈O₁₆. It has a cutoff of 600 eV, mostly the GW potentials, a correction for Pulay stress, and 16 k-points, moved a quarter of a step off Γ. Its cations' order is the one in that cell whose pair correlations are nearest to a random alloy's. The learned potential PET-MAD searched for distortions from 34 shaken starts, and PBEsol relaxed its lowest minimum. As the cell repeats, its added Zn atoms form an endless network of sites under 4 Å apart. Each functional relaxed the atoms and the lattice itself, and went on downhill wherever a vibration at Γ was unstable, alone or with a strain, whose stiffness was taken from the learned potential. So only distortions with this cell's period were tried. Each other phase has its own search and relaxations, in a cell and on a k-mesh of its own. The wurtzite cell had no test of its vibrations in DFT. The wurtzite's search gave more than one form that PBEsol put within 20 meV per formula unit of its lowest, or within 5 meV for each 1% less volume, so r²SCAN+rVV10 and the LDA relaxed each of them. HSE06's energies are for the r²SCAN+rVV10 structures, as PBEsol's on a fine k-mesh plus the hybrid's change from it on a coarse one.", "definitions": "A formula unit is that of the undoped host, MgO, with its share of any added or missing atoms. Energies have no zero-point or thermal part, and no surfaces. A cell's framework is the bonds of the cations on Mg's sites, up to 1.3 times each one's mean length. The cell counts as its phase while it keeps most of the ideal framework's bonds, gains few others, and keeps roughly its shape, so it may be tilted, distorted, or rebuilt around a dopant. Coordinations are Hoppe's effective ones. Wurtzite includes its flattened form, in which each atom has five bonds. Other compounds of these elements, which weren't tried, may lie lower.", "known_errors": ["Against measurements, where the first method is judged by marks that were set beforehand.", "Whether (Be,Mg)O films grow as rock salt or as wurtzite, in r²SCAN+rVV10, PBEsol, the LDA and HSE06: it's right in 2, 2, 2 and 2 of 2 (mark 100%). That passes.", "No energy of splitting has a check against measurements.", "In four cases, finer k-meshes moved these energies by up to 1.5 meV per formula unit (6% of that difference), and HSE06's by up to 4 meV (1% of that one).", "A doped cell is one arrangement, and not an average over them. So the arrangement, and the cell's shape, can decide the sign of a change, and of a trend with the share.", "The learned potential slightly favours polar forms. Of the first 135 cells that were searched again from another seed, two ended lower, by 1 and 4 meV per formula unit. "], "a_formula_unit_could_split_into": {"rock-salt MgO": 0.5, "wurtzite ZnO": 0.5}, "the wurtzite phase's energy over the rock-salt one's, in meV per formula unit": {"r²SCAN+rVV10": 58.4, "PBEsol": 5.6, "LDA": 37.7, "HSE06": -41.0, "methods_agree_on_the_sign": "no"}, "its energy over the compounds into which it could split, in meV per formula unit": {"r²SCAN+rVV10": 71.2, "PBEsol": 101.4, "LDA": 97.1, "HSE06": 127.8, "methods_agree_on_the_sign": "yes"}, "changes": {"from": "rock-salt MgO, stress-free", "the wurtzite phase's energy over the rock-salt one's, in meV per formula unit": {"r²SCAN+rVV10": -96.9, "PBEsol": -127.2, "LDA": -124.6, "HSE06": -143.7, "methods_agree_on_the_sign": "yes"}}, "each_phase_in_r²SCAN+rVV10": {"rock-salt": {"space_group": "P1", "a_b_c_A": [4.225, 4.224, 4.225], "volume_per_formula_unit_A3": 18.85, "mean_bond_A_and_coordination": {"Zn": [2.124, 6.0], "Mg": [2.1, 6.0]}, "framework's_bonds": {"ideal": 96, "lost": 0, "new": 0}, "largest_shift_from_an_ideal_site_A": 0.04, "HSE06_gap_eV": 3.94}, "wurtzite": {"space_group": "P1", "a_b_c_A": [3.247, 3.247, 5.135], "volume_per_formula_unit_A3": 23.44, "mean_bond_A_and_coordination": {"Zn": [1.976, 4.0], "Mg": [1.961, 4.0]}, "framework's_bonds": {"ideal": 64, "lost": 0, "new": 0}, "largest_shift_from_an_ideal_site_A": 0.04, "HSE06_gap_eV": 3.76}, "rock-salt MgO": {"space_group": "Fm-3m", "a_b_c_A": [4.187, 4.187, 4.187], "volume_per_formula_unit_A3": 18.35, "mean_bond_A_and_coordination": {"Mg": [2.093, 6.0]}, "framework's_bonds": {"ideal": 48, "lost": 0, "new": 0}, "largest_shift_from_an_ideal_site_A": 0.0, "HSE06_gap_eV": 6.66}, "wurtzite ZnO": {"space_group": "P6_3mc", "a_b_c_A": [3.227, 3.229, 5.207], "volume_per_formula_unit_A3": 23.5, "mean_bond_A_and_coordination": {"Zn": [1.969, 4.0]}, "framework's_bonds": {"ideal": 16, "lost": 0, "new": 0}, "largest_shift_from_an_ideal_site_A": 0.03, "HSE06_gap_eV": 2.57}}, "run_times": ["a search with the learned potential PET-MAD, 4 runs (8 to 32 atoms): 26 to 73 s each on 16 vCPUs (AMD EPYC, Intel Xeon).", "PBEsol relaxation in VASP, 5 runs (32 atoms): 28 to 176 s each on 32 vCPUs (AMD EPYC).", "PBEsol forces on displaced atoms in VASP, 14 runs (32 atoms): 521 to 1,118 s each on 32 vCPUs (AMD EPYC, Intel Xeon).", "r²SCAN+rVV10 relaxation in VASP, 3 runs (32 atoms): 469 to 1,081 s each on 32 vCPUs (AMD EPYC, Intel Xeon).", "PBEsol permittivity and Born charges by perturbation theory in VASP, 2 runs (32 atoms): 559 to 628 s each on 32 vCPUs (AMD EPYC).", "r²SCAN+rVV10 forces on displaced atoms in VASP, 9 runs (32 atoms): 396 to 783 s each on 32 vCPUs (AMD EPYC, Intel Xeon).", "r²SCAN+rVV10 forces on a crystal that slides across the grid in VASP, 6 runs (32 atoms): 973 to 1,346 s each on 16 vCPUs (AMD EPYC, Intel Xeon).", "LDA relaxation in VASP, 3 runs (32 atoms): 49 to 360 s each on 32 vCPUs (AMD EPYC, Intel Xeon).", "LDA forces on displaced atoms in VASP, 5 runs (32 atoms): 113 to 544 s each on 32 vCPUs (AMD EPYC).", "r²SCAN+rVV10 relaxation under constant forces in VASP, 2 runs (32 atoms): 582 to 723 s each on 32 vCPUs (AMD EPYC, Intel Xeon).", "r²SCAN+rVV10 levels on a fine mesh in VASP (32 atoms): 351 s on 32 vCPUs (AMD EPYC).", "PBEsol relaxation under constant forces in VASP, 2 runs (32 atoms): 120 to 153 s each on 32 vCPUs (AMD EPYC, Intel Xeon).", "PBEsol levels on a fine mesh in VASP, 3 runs (32 atoms): 197 to 304 s each on 32 vCPUs (AMD EPYC).", "LDA permittivity and Born charges by perturbation theory in VASP (32 atoms): 398 s on 32 vCPUs (Intel Xeon).", "LDA relaxation under constant forces in VASP, 2 runs (32 atoms): 98 to 151 s each on 32 vCPUs (AMD EPYC, Intel Xeon).", "LDA levels on a fine mesh in VASP (32 atoms): 156 s on 32 vCPUs (Intel Xeon).", "HSE06 single point in VASP, 4 runs (8 to 32 atoms): 93 to 1,035 s each on 32 vCPUs (AMD EPYC, Intel Xeon).", "dielectric-dependent hybrid single point in VASP (32 atoms): 1,004 s on 32 vCPUs (AMD EPYC).", "PBEsol relaxation in VASP, 4 runs (8 to 16 atoms): 9 to 29 s each on 16 vCPUs (AMD EPYC, Intel Xeon).", "PBEsol forces on displaced atoms in VASP (16 atoms): 86 s on 16 vCPUs (AMD EPYC).", "r²SCAN+rVV10 relaxation in VASP, 2 runs (8 to 16 atoms): 81 to 439 s each on 16 vCPUs (AMD EPYC, Intel Xeon).", "PBEsol permittivity and Born charges by perturbation theory in VASP (16 atoms): 111 s on 16 vCPUs (Intel Xeon).", "r²SCAN+rVV10 forces on displaced atoms in VASP (16 atoms): 383 s on 16 vCPUs (AMD EPYC).", "LDA relaxation in VASP, 2 runs (8 to 16 atoms): 22 to 36 s each on 16 vCPUs (AMD EPYC, Intel Xeon).", "LDA forces on displaced atoms in VASP (16 atoms): 42 s on 16 vCPUs (AMD EPYC).", "PBEsol levels on a fine mesh in VASP, 2 runs (8 to 16 atoms): 38 to 85 s each on 16 vCPUs (AMD EPYC, Intel Xeon)."]}